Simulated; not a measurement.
{"material": "amorphous Zn₀.₈B₀.₂O₁.₁ on Si", "family": "amorphous insulators on silicon, germanium and other cubic channels", "design": {"channel": "Si", "host": "Zn", "guest": "B", "share": 0.2, "nitrogen": 0}, "what": "one periodic stack of amorphous Zn₀.₈B₀.₂O₁.₁ and Si(001), with two interfaces", "formula": "Zn56B14O93Si88", "method": "A stack is periodic, with two abrupt interfaces on Si(001), and has no native oxide, interlayer, hydrogen or fixed charge. The insulator has just enough extra anions to take the electrons of the faces' cut bonds. The insulator was melted and quenched between the faces by the learned potential PET-MAD, with every mass set to 25 u, under restraints that keep the channel whole, its back bonds free of anions, the anions apart and the film unpolarised. Then r²SCAN relaxed it for up to about eight steps at one k-point, with the channel's inner planes held, and lined up the two sides by the potentials at their atoms. The insulator's edges are medians over 6 cells of the glass alone, which PET-MAD quenched and r²SCAN relaxed. They are from PBE0 with 1/ε∞ of exact exchange, in one snapshot of PET-MAD's zero-point and 300 K vibrations. The channel's edges are HSE06's at r²SCAN's lattice, with the valence edge raised as spin–orbit coupling raises r²SCAN's. The code is our DFT code, but for the channel's lattice and spin–orbit shift and the glass's ε∞, which are VASP's.", "check_against_measurements": {"summary": "This method failed its check, against internal photoemission from one group on 12 channels and photoemission from seven groups on silicon. Between channels, a change in the insulator's conduction edge over the channel's valence edge was 0.68 eV off (root mean square), where 0.5 was allowed and predicting no change gives 0.70. A change of insulator was 0.69 eV off for electrons, against 0.64, and 0.87 for holes, against 0.92. Without silica, both were about twice as far off as predicting no change. Against internal photoemission, the conduction edges of insulators other than silica lay 0.5 eV too low on silicon, on average, and 0.5 eV too high on germanium. Barriers for holes were 0.7 eV too high on average, and Al₂O₃'s and HfO₂'s on silicon 0.9 to 2.3 eV too high. Nine of the alloy channels weren't compared, SiGe among them. The channel's gap, which the barrier for electrons subtracts, is unchecked, as are the density, the permittivity and the bonds.", "properties": {}}, "caveats": ["The potential feels no long-range field, and it sets where the ions near the interface end up, and so the interface's dipole. Melting eight pairs again in r²SCAN moved their mean barriers by up to 0.7 eV, and the standard errors leave that out.", "A stack has a gap if r²SCAN gives it over 0.3 eV at its one k-point. The others are averaged in, and the mean is unsound if they are the majority.", "By our own rule, a cell is partly crystallised if its cations' strongest Bragg peak is over half a perfect crystal's. Glassy ones have 0.15 to 0.4 of it, and some lie between.", "The hybrid's gaps of these glasses can miss those of real films by about 2 eV either way. Silica's is 9.9 eV against a measured 8.9 (Afanas'ev and Stesmans, 2000)."], "this_stack": {"electron_barrier_ev": null, "hole_barrier_ev": null, "r2scan_gap_at_one_k_point_ev": 0.053}, "mean_of_all_stacks": {"electron_barrier_ev": null, "hole_barrier_ev": null, "percent_with_a_gap": 40.0}, "partly_crystallised": false, "strongest_bragg_peak_of_the_cations": 0.229, "mean_atom_of_the_channel_faces": {"bonds_to_insulator_anions": 2.062, "bonds_to_insulator_cations": 0.0, "bonds_along_the_face": 0.0, "share_with_under_four_bonds": 0.0}, "largest_force_left_ev_angstrom": 0.1, "quench_ps": 15.3, "structure_from_learned_potential": {"lattice_angstrom": [[10.88, 0.0, 0.0], [0.0, 10.88, 0.0], [0.0, 0.0, 32.951]], "sites_fractional": [["Si", 0.9623, 0.9777, 0.4124], ["Si", 0.2721, 0.2766, 0.4137], ["Si", 0.0186, 0.5282, 0.4145], ["Si", 0.2216, 0.7395, 0.4133], ["Si", 0.519, 0.0273, 0.4152], ["Si", 0.6737, 0.2457, 0.4422], ["Si", 0.476, 0.4888, 0.41], ["Si", 0.7597, 0.7699, 0.4097], ["Si", 0.1232, 0.3789, 0.3742], ["Si", 0.3811, 0.1354, 0.3723], ["Si", 0.1157, 0.8791, 0.3717], ["Si", 0.3653, 0.6305, 0.3717], ["Si", 0.6291, 0.3659, 0.3783], ["Si", 0.87, 0.1248, 0.3712], ["Si", 0.6161, 0.8799, 0.372], ["Si", 0.8736, 0.6259, 0.3717], ["Si", 0.9996, 0.2496, 0.3321], ["Si", 0.2511, 0.0036, 0.3323], ["Si", 0.9985, 0.7502, 0.3296], ["Si", 0.2465, 0.4999, 0.3304], ["Si", 0.5063, 0.2535, 0.3307], ["Si", 0.7477, 0.0006, 0.3303], ["Si", 0.4971, 0.7502, 0.3308], ["Si", 0.7482, 0.4948, 0.3329], ["Si", 0.125, 0.125, 0.2889], ["Si", 0.375, 0.375, 0.2889], ["Si", 0.125, 0.625, 0.2889], ["Si", 0.375, 0.875, 0.2889], ["Si", 0.625, 0.125, 0.2889], ["Si", 0.875, 0.375, 0.2889], ["Si", 0.625, 0.625, 0.2889], ["Si", 0.875, 0.875, 0.2889], ["Si", 0.0, 0.0, 0.2476], ["Si", 0.25, 0.25, 0.2476], ["Si", 0.0, 0.5, 0.2476], ["Si", 0.25, 0.75, 0.2476], ["Si", 0.5, 0.0, 0.2476], ["Si", 0.75, 0.25, 0.2476], ["Si", 0.5, 0.5, 0.2476], ["Si", 0.75, 0.75, 0.2476], ["Si", 0.125, 0.375, 0.2064], ["Si", 0.375, 0.125, 0.2064], ["Si", 0.125, 0.875, 0.2064], ["Si", 0.375, 0.625, 0.2064], ["Si", 0.625, 0.375, 0.2064], ["Si", 0.875, 0.125, 0.2064], ["Si", 0.625, 0.875, 0.2064], ["Si", 0.875, 0.625, 0.2064], ["Si", 0.0, 0.25, 0.1651], ["Si", 0.25, 0.0, 0.1651], ["Si", 0.0, 0.75, 0.1651], ["Si", 0.25, 0.5, 0.1651], ["Si", 0.5, 0.25, 0.1651], ["Si", 0.75, 0.0, 0.1651], ["Si", 0.5, 0.75, 0.1651], ["Si", 0.75, 0.5, 0.1651], ["Si", 0.125, 0.125, 0.1238], ["Si", 0.375, 0.375, 0.1238], ["Si", 0.125, 0.625, 0.1238], ["Si", 0.375, 0.875, 0.1238], ["Si", 0.625, 0.125, 0.1238], ["Si", 0.875, 0.375, 0.1238], ["Si", 0.625, 0.625, 0.1238], ["Si", 0.875, 0.875, 0.1238], ["Si", 0.0001, 0.0016, 0.0827], ["Si", 0.2529, 0.2447, 0.0824], ["Si", 0.0032, 0.5001, 0.0836], ["Si", 0.2506, 0.7477, 0.0826], ["Si", 0.5067, 0.9942, 0.0807], ["Si", 0.7511, 0.2464, 0.0823], ["Si", 0.504, 0.5006, 0.0808], ["Si", 0.7463, 0.7498, 0.08], ["Si", 0.1239, 0.3712, 0.0432], ["Si", 0.3821, 0.1199, 0.0407], ["Si", 0.1241, 0.8732, 0.0428], ["Si", 0.3762, 0.6289, 0.0396], ["Si", 0.6318, 0.3703, 0.0397], ["Si", 0.8731, 0.1209, 0.0404], ["Si", 0.6231, 0.8717, 0.0336], ["Si", 0.8836, 0.6257, 0.042], ["Si", 0.9798, 0.2688, 0.0018], ["Si", 0.2619, 0.9831, 0.0028], ["Si", 0.9862, 0.7699, 0.9995], ["Si", 0.2752, 0.47, 0.0047], ["Si", 0.4875, 0.2622, 0.9983], ["Si", 0.7776, 0.979, 0.9948], ["Si", 0.4622, 0.7728, 0.9916], ["Si", 0.7828, 0.4786, 0.0028], ["B", 0.4632, 0.2186, 0.6799], ["O", 0.2357, 0.0353, 0.7754], ["Zn", 0.5664, 0.0234, 0.6131], ["Zn", 0.9516, 0.3503, 0.7501], ["O", 0.3828, 0.3678, 0.0022], ["B", 0.7255, 0.5748, 0.9235], ["Zn", 0.8858, 0.7397, 0.6809], ["O", 0.9945, 0.3785, 0.598], ["Zn", 0.8333, 0.4135, 0.487], ["O", 0.5296, 0.1395, 0.6552], ["O", 0.4836, 0.7184, 0.9461], ["Zn", 0.8559, 0.0602, 0.8024], ["O", 0.3702, 0.3929, 0.4321], ["O", 0.3141, 0.7121, 0.898], ["B", 0.7459, 0.0705, 0.5569], ["O", 0.4776, 0.0001, 0.7486], ["Zn", 0.1324, 0.9184, 0.4855], ["Zn", 0.6155, 0.0559, 0.8444], ["O", 0.5265, 0.324, 0.6912], ["O", 0.1988, 0.908, 0.605], ["O", 0.0888, 0.0286, 0.7057], ["Zn", 0.6849, 0.2524, 0.6674], ["O", 0.3671, 0.2287, 0.5269], ["O", 0.743, 0.9388, 0.8573], ["Zn", 0.7536, 0.6073, 0.547], ["O", 0.9692, 0.4985, 0.4609], ["O", 0.0154, 0.0216, 0.4565], ["Zn", 0.538, 0.3884, 0.9158], ["O", 0.999, 0.5755, 0.6872], ["O", 0.1925, 0.0502, 0.9649], ["B", 0.7122, 0.4729, 0.7343], ["O", 0.5944, 0.5731, 0.5774], ["Zn", 0.2931, 0.0409, 0.717], ["B", 0.2459, 0.7729, 0.702], ["O", 0.9562, 0.0807, 0.8641], ["Zn", 0.1989, 0.655, 0.9384], ["Zn", 0.2089, 0.4025, 0.9037], ["O", 0.1236, 0.6313, 0.4297], ["O", 0.449, 0.1148, 0.852], ["O", 0.7769, 0.1352, 0.6981], ["O", 0.8123, 0.2531, 0.463], ["O", 0.7908, 0.0177, 0.5952], ["Zn", 0.4009, 0.0811, 0.7957], ["Zn", 0.3579, 0.5896, 0.6366], ["B", 0.5392, 0.4696, 0.5587], ["Zn", 0.6717, 0.5472, 0.6421], ["B", 0.5187, 0.8789, 0.7458], ["O", 0.6898, 0.1007, 0.7876], ["Zn", 0.6407, 0.2721, 0.7769], ["O", 0.5372, 0.5606, 0.4492], ["O", 0.0442, 0.2127, 0.9608], ["O", 0.7583, 0.5158, 0.6992], ["Zn", 0.1895, 0.7811, 0.5639], ["O", 0.8799, 0.467, 0.5451], ["B", 0.1848, 0.3981, 0.8155], ["Zn", 0.6668, 0.8698, 0.5187], ["Zn", 0.8146, 0.8438, 0.6093], ["O", 0.863, 0.8688, 0.4257], ["Zn", 0.6644, 0.0424, 0.7304], ["O", 0.0077, 0.3073, 0.6895], ["O", 0.0707, 0.7696, 0.5203], ["O", 0.7938, 0.6658, 0.9053], ["O", 0.2436, 0.4971, 0.9581], ["Zn", 0.9035, 0.1163, 0.4943], ["O", 0.6963, 0.7143, 0.4516], ["Zn", 0.3371, 0.8542, 0.6344], ["O", 0.6373, 0.3542, 0.8337], ["O", 0.5195, 0.7415, 0.8746], ["Zn", 0.5404, 0.2128, 0.5338], ["B", 0.1553, 0.1619, 0.9494], ["Zn", 0.9503, 0.1356, 0.6997], ["O", 0.6163, 0.8668, 0.7176], ["Zn", 0.9289, 0.8807, 0.5356], ["Zn", 0.1257, 0.1621, 0.782], ["O", 0.75, 0.3832, 0.6338], ["O", 0.241, 0.4446, 0.6285], ["O", 0.5082, 0.8545, 0.6193], ["O", 0.7445, 0.0381, 0.9524], ["Zn", 0.4766, 0.4963, 0.7087], ["B", 0.6458, 0.6043, 0.4648], ["O", 0.244, 0.6882, 0.6713], ["O", 0.8143, 0.1893, 0.5511], ["O", 0.2994, 0.4856, 0.7204], ["Zn", 0.6876, 0.7773, 0.8685], ["Zn", 0.3955, 0.8567, 0.4899], ["O", 0.7426, 0.716, 0.6444], ["O", 0.0989, 0.4995, 0.5454], ["B", 0.7301, 0.2951, 0.8566], ["O", 0.4572, 0.2603, 0.7795], ["O", 0.227, 0.5197, 0.8143], ["Zn", 0.9469, 0.1212, 0.587], ["O", 0.9522, 0.8585, 0.6456], ["Zn", 0.6072, 0.6748, 0.7803], ["Zn", 0.8094, 0.0555, 0.9], ["Zn", 0.3893, 0.1848, 0.903], ["Zn", 0.0535, 0.6081, 0.4983], ["O", 0.4499, 0.9985, 0.4579], ["O", 0.9128, 0.6999, 0.739], ["O", 0.7052, 0.5398, 0.494], ["O", 0.9598, 0.9174, 0.7901], ["O", 0.575, 0.2867, 0.4762], ["O", 0.7978, 0.773, 0.5532], ["Zn", 0.1851, 0.0486, 0.5664], ["O", 0.3059, 0.881, 0.6923], ["Zn", 0.3239, 0.1083, 0.4876], ["O", 0.8402, 0.3581, 0.8565], ["Zn", 0.4107, 0.3661, 0.4919], ["B", 0.4399, 0.7263, 0.9046], ["O", 0.045, 0.7235, 0.9569], ["Zn", 0.0839, 0.9706, 0.6482], ["O", 0.3173, 0.6731, 0.584], ["Zn", 0.3325, 0.32, 0.7416], ["O", 0.0215, 0.0337, 0.5385], ["Zn", 0.1198, 0.3036, 0.6345], ["O", 0.8808, 0.3739, 0.9864], ["O", 0.3907, 0.3682, 0.8839], ["O", 0.5107, 0.6058, 0.6635], ["Zn", 0.9838, 0.2536, 0.8486], ["Zn", 0.2649, 0.4938, 0.5696], ["O", 0.3568, 0.8799, 0.9843], ["B", 0.9765, 0.5958, 0.729], ["O", 0.7691, 0.3778, 0.7547], ["O", 0.4819, 0.7852, 0.7694], ["Zn", 0.0978, 0.9121, 0.7531], ["O", 0.6026, 0.5197, 0.7508], ["O", 0.2259, 0.2222, 0.9225], ["Zn", 0.969, 0.662, 0.9019], ["O", 0.6035, 0.3633, 0.5595], ["O", 0.7796, 0.9985, 0.5187], ["O", 0.961, 0.2074, 0.7862], ["O", 0.6549, 0.5032, 0.8989], ["O", 0.7266, 0.5531, 0.9643], ["Zn", 0.005, 0.9208, 0.8509], ["O", 0.0228, 0.5171, 0.7573], ["O", 0.2598, 0.8079, 0.4552], ["Zn", 0.1904, 0.6471, 0.855], ["Zn", 0.5886, 0.7753, 0.6681], ["Zn", 0.2052, 0.5828, 0.76], ["O", 0.6449, 0.1057, 0.4271], ["O", 0.1874, 0.7552, 0.7387], ["O", 0.1054, 0.5532, 0.8964], ["O", 0.1963, 0.3271, 0.7809], ["O", 0.6123, 0.0754, 0.5594], ["O", 0.5095, 0.2425, 0.9494], ["O", 0.4249, 0.4788, 0.5403], ["O", 0.8804, 0.8702, 0.9882], ["Zn", 0.7744, 0.3405, 0.5782], ["B", 0.9968, 0.4476, 0.5641], ["Zn", 0.9013, 0.7452, 0.798], ["O", 0.5226, 0.7849, 0.5199], ["Zn", 0.7406, 0.5104, 0.8424], ["Zn", 0.8927, 0.4267, 0.6678], ["O", 0.2235, 0.2072, 0.4529], ["O", 0.7057, 0.1905, 0.8764], ["O", 0.3478, 0.1974, 0.6958], ["O", 0.1366, 0.3442, 0.8493], ["Zn", 0.4517, 0.316, 0.8338], ["O", 0.1005, 0.1357, 0.6152], ["Zn", 0.4888, 0.7258, 0.5729], ["O", 0.27, 0.9633, 0.521], ["O", 0.0271, 0.7502, 0.8498], ["O", 0.7448, 0.6688, 0.8173], ["Zn", 0.1684, 0.5183, 0.6785]]}, "structure_after_r2scan": {"lattice_angstrom": [[10.88, 0.0, 0.0], [0.0, 10.88, 0.0], [0.0, 0.0, 32.951]], "sites_fractional": [["Si", 0.9644, 0.985, 0.4106], ["Si", 0.2784, 0.2879, 0.4139], ["Si", 0.0158, 0.5272, 0.4136], ["Si", 0.2202, 0.7351, 0.4096], ["Si", 0.5171, 0.0258, 0.4132], ["Si", 0.6537, 0.2443, 0.4447], ["Si", 0.4772, 0.4983, 0.4082], ["Si", 0.7632, 0.7766, 0.4098], ["Si", 0.1201, 0.3762, 0.3745], ["Si", 0.3783, 0.1379, 0.3726], ["Si", 0.1151, 0.8805, 0.3709], ["Si", 0.3651, 0.6317, 0.3686], ["Si", 0.6248, 0.3665, 0.3801], ["Si", 0.8639, 0.1354, 0.3723], ["Si", 0.6173, 0.8803, 0.3712], ["Si", 0.8708, 0.6271, 0.3721], ["Si", 0.9988, 0.2472, 0.3314], ["Si", 0.2511, 0.0041, 0.3319], ["Si", 0.9975, 0.7496, 0.3294], ["Si", 0.2445, 0.4972, 0.3298], ["Si", 0.506, 0.2544, 0.331], ["Si", 0.7505, 0.0032, 0.3304], ["Si", 0.499, 0.7515, 0.3296], ["Si", 0.7464, 0.4934, 0.3334], ["Si", 0.125, 0.125, 0.2889], ["Si", 0.375, 0.375, 0.2889], ["Si", 0.125, 0.625, 0.2889], ["Si", 0.375, 0.875, 0.2889], ["Si", 0.625, 0.125, 0.2889], ["Si", 0.875, 0.375, 0.2889], ["Si", 0.625, 0.625, 0.2889], ["Si", 0.875, 0.875, 0.2889], ["Si", 0.0, 0.0, 0.2476], ["Si", 0.25, 0.25, 0.2476], ["Si", 0.0, 0.5, 0.2476], ["Si", 0.25, 0.75, 0.2476], ["Si", 0.5, 0.0, 0.2476], ["Si", 0.75, 0.25, 0.2476], ["Si", 0.5, 0.5, 0.2476], ["Si", 0.75, 0.75, 0.2476], ["Si", 0.125, 0.375, 0.2064], ["Si", 0.375, 0.125, 0.2064], ["Si", 0.125, 0.875, 0.2064], ["Si", 0.375, 0.625, 0.2064], ["Si", 0.625, 0.375, 0.2064], ["Si", 0.875, 0.125, 0.2064], ["Si", 0.625, 0.875, 0.2064], ["Si", 0.875, 0.625, 0.2064], ["Si", 0.0, 0.25, 0.1651], ["Si", 0.25, 0.0, 0.1651], ["Si", 0.0, 0.75, 0.1651], ["Si", 0.25, 0.5, 0.1651], ["Si", 0.5, 0.25, 0.1651], ["Si", 0.75, 0.0, 0.1651], ["Si", 0.5, 0.75, 0.1651], ["Si", 0.75, 0.5, 0.1651], ["Si", 0.125, 0.125, 0.1238], ["Si", 0.375, 0.375, 0.1238], ["Si", 0.125, 0.625, 0.1238], ["Si", 0.375, 0.875, 0.1238], ["Si", 0.625, 0.125, 0.1238], ["Si", 0.875, 0.375, 0.1238], ["Si", 0.625, 0.625, 0.1238], ["Si", 0.875, 0.875, 0.1238], ["Si", 0.0001, 0.0017, 0.0828], ["Si", 0.2521, 0.2459, 0.0826], ["Si", 0.0029, 0.5007, 0.0835], ["Si", 0.2502, 0.7481, 0.0824], ["Si", 0.5059, 0.9944, 0.0809], ["Si", 0.7514, 0.2465, 0.0823], ["Si", 0.5035, 0.5003, 0.0805], ["Si", 0.7458, 0.7504, 0.0799], ["Si", 0.1247, 0.3723, 0.0429], ["Si", 0.3802, 0.1208, 0.0413], ["Si", 0.1227, 0.8735, 0.0426], ["Si", 0.375, 0.6286, 0.039], ["Si", 0.6307, 0.3691, 0.0392], ["Si", 0.8747, 0.122, 0.0404], ["Si", 0.6226, 0.8734, 0.0333], ["Si", 0.8824, 0.626, 0.0418], ["Si", 0.9808, 0.2702, 0.002], ["Si", 0.261, 0.9846, 0.0034], ["Si", 0.9835, 0.7715, 0.9993], ["Si", 0.2747, 0.47, 0.004], ["Si", 0.4849, 0.2603, 0.9985], ["Si", 0.7776, 0.982, 0.9955], ["Si", 0.4611, 0.7752, 0.9925], ["Si", 0.7828, 0.4777, 0.0032], ["B", 0.4626, 0.2184, 0.6781], ["O", 0.2384, 0.0434, 0.7726], ["Zn", 0.5894, 0.0226, 0.6136], ["Zn", 0.9577, 0.3576, 0.7473], ["O", 0.3836, 0.3701, 0.9981], ["B", 0.7203, 0.5703, 0.9235], ["Zn", 0.9026, 0.7427, 0.6755], ["O", 0.992, 0.4172, 0.6056], ["Zn", 0.832, 0.4151, 0.4862], ["O", 0.5267, 0.1353, 0.6543], ["O", 0.4843, 0.7233, 0.9463], ["Zn", 0.8693, 0.0772, 0.7992], ["O", 0.3689, 0.4082, 0.4296], ["O", 0.3121, 0.7186, 0.8991], ["B", 0.7416, 0.0662, 0.5549], ["O", 0.4945, 0.9952, 0.7506], ["Zn", 0.1336, 0.9092, 0.4798], ["Zn", 0.6271, 0.0573, 0.8433], ["O", 0.5266, 0.3244, 0.6887], ["O", 0.2199, 0.9393, 0.602], ["O", 0.0866, 0.0264, 0.7022], ["Zn", 0.6864, 0.253, 0.6673], ["O", 0.3378, 0.1912, 0.5357], ["O", 0.7529, 0.9373, 0.8599], ["Zn", 0.7414, 0.6026, 0.5463], ["O", 0.9694, 0.4981, 0.4608], ["O", 0.0206, 0.0283, 0.4552], ["Zn", 0.5308, 0.3837, 0.9184], ["O", 0.0054, 0.5817, 0.685], ["O", 0.1941, 0.0533, 0.9651], ["B", 0.7187, 0.4709, 0.7313], ["O", 0.576, 0.5678, 0.5716], ["Zn", 0.2728, 0.0525, 0.7129], ["B", 0.2532, 0.7826, 0.7006], ["O", 0.9525, 0.0915, 0.8626], ["Zn", 0.1959, 0.658, 0.9392], ["Zn", 0.2101, 0.4039, 0.9039], ["O", 0.1224, 0.6291, 0.427], ["O", 0.4566, 0.1127, 0.8503], ["O", 0.7782, 0.1323, 0.696], ["O", 0.7899, 0.2543, 0.4674], ["O", 0.7814, 0.0115, 0.5947], ["Zn", 0.4068, 0.0787, 0.7937], ["Zn", 0.3619, 0.6093, 0.6332], ["B", 0.5186, 0.4632, 0.5549], ["Zn", 0.6749, 0.5421, 0.6414], ["B", 0.5259, 0.8738, 0.7438], ["O", 0.7004, 0.1051, 0.7873], ["Zn", 0.6466, 0.2757, 0.7764], ["O", 0.5418, 0.5817, 0.4441], ["O", 0.0463, 0.2164, 0.9607], ["O", 0.7666, 0.5112, 0.696], ["Zn", 0.2076, 0.8141, 0.5587], ["O", 0.8692, 0.461, 0.547], ["B", 0.1901, 0.4099, 0.8156], ["Zn", 0.6807, 0.8555, 0.5117], ["Zn", 0.8174, 0.8361, 0.6048], ["O", 0.8654, 0.8768, 0.4254], ["Zn", 0.6699, 0.0415, 0.7306], ["O", 0.0084, 0.3118, 0.6888], ["O", 0.0734, 0.7728, 0.518], ["O", 0.7898, 0.6548, 0.9019], ["O", 0.2393, 0.4982, 0.9574], ["Zn", 0.9019, 0.1152, 0.4937], ["O", 0.7065, 0.7249, 0.4541], ["Zn", 0.3533, 0.8861, 0.6334], ["O", 0.6405, 0.3601, 0.8323], ["O", 0.5164, 0.7483, 0.8747], ["Zn", 0.5179, 0.2019, 0.5356], ["B", 0.1562, 0.1637, 0.9491], ["Zn", 0.9529, 0.1408, 0.6958], ["O", 0.6242, 0.8645, 0.7155], ["Zn", 0.9378, 0.882, 0.5349], ["Zn", 0.1369, 0.174, 0.7846], ["O", 0.7439, 0.3784, 0.6306], ["O", 0.2459, 0.4541, 0.6279], ["O", 0.5193, 0.8547, 0.6179], ["O", 0.7463, 0.0445, 0.953], ["Zn", 0.479, 0.5001, 0.7056], ["B", 0.6481, 0.613, 0.4635], ["O", 0.2514, 0.696, 0.6707], ["O", 0.8119, 0.1847, 0.5517], ["O", 0.3048, 0.4912, 0.7199], ["Zn", 0.6844, 0.7801, 0.869], ["Zn", 0.3995, 0.8399, 0.4859], ["O", 0.7523, 0.7099, 0.6414], ["O", 0.0863, 0.5023, 0.5456], ["B", 0.7309, 0.3022, 0.8565], ["O", 0.4644, 0.2594, 0.7781], ["O", 0.227, 0.533, 0.814], ["Zn", 0.9446, 0.1172, 0.5865], ["O", 0.9652, 0.8563, 0.6372], ["Zn", 0.6136, 0.6724, 0.7772], ["Zn", 0.8123, 0.0678, 0.9016], ["Zn", 0.3888, 0.1798, 0.9018], ["Zn", 0.0482, 0.6113, 0.4985], ["O", 0.4454, 0.9889, 0.455], ["O", 0.9175, 0.7072, 0.7359], ["O", 0.7005, 0.539, 0.4916], ["O", 0.9577, 0.9233, 0.7881], ["O", 0.5408, 0.267, 0.4767], ["O", 0.8036, 0.7649, 0.549], ["Zn", 0.2052, 0.0805, 0.5614], ["O", 0.3121, 0.8919, 0.6909], ["Zn", 0.3296, 0.0911, 0.4855], ["O", 0.8397, 0.3676, 0.858], ["Zn", 0.3703, 0.3406, 0.4939], ["B", 0.4381, 0.7321, 0.9054], ["O", 0.041, 0.7268, 0.956], ["Zn", 0.0891, 0.978, 0.6427], ["O", 0.3158, 0.6838, 0.5802], ["Zn", 0.3416, 0.3258, 0.7411], ["O", 0.0275, 0.0397, 0.5392], ["Zn", 0.1243, 0.3151, 0.6342], ["O", 0.8816, 0.3746, 0.9861], ["O", 0.3913, 0.3631, 0.883], ["O", 0.516, 0.6073, 0.6603], ["Zn", 0.9842, 0.2656, 0.8492], ["Zn", 0.251, 0.5099, 0.5699], ["O", 0.3557, 0.8819, 0.9843], ["B", 0.9814, 0.6025, 0.7267], ["O", 0.7744, 0.3771, 0.7524], ["O", 0.4833, 0.7743, 0.7637], ["Zn", 0.0973, 0.9163, 0.7524], ["O", 0.6085, 0.5191, 0.7466], ["O", 0.2244, 0.2204, 0.9205], ["Zn", 0.9656, 0.662, 0.902], ["O", 0.5829, 0.3563, 0.557], ["O", 0.783, 0.9942, 0.5181], ["O", 0.9722, 0.2213, 0.786], ["O", 0.6429, 0.501, 0.9006], ["O", 0.7305, 0.5544, 0.9642], ["Zn", 0.9738, 0.9221, 0.8512], ["O", 0.0286, 0.525, 0.7552], ["O", 0.2622, 0.7995, 0.4517], ["Zn", 0.1871, 0.6563, 0.8559], ["Zn", 0.6003, 0.7722, 0.6666], ["Zn", 0.2129, 0.5925, 0.7591], ["O", 0.6401, 0.1031, 0.4278], ["O", 0.1936, 0.7648, 0.7373], ["O", 0.1052, 0.5578, 0.896], ["O", 0.2102, 0.3364, 0.782], ["O", 0.6096, 0.0724, 0.5572], ["O", 0.5077, 0.2339, 0.9496], ["O", 0.4013, 0.4642, 0.5376], ["O", 0.8782, 0.8716, 0.9872], ["Zn", 0.7524, 0.3347, 0.5748], ["B", 0.9853, 0.4601, 0.5673], ["Zn", 0.9019, 0.7475, 0.7959], ["O", 0.5295, 0.7805, 0.5167], ["Zn", 0.7393, 0.5204, 0.8453], ["Zn", 0.8996, 0.4303, 0.6609], ["O", 0.2516, 0.2336, 0.4593], ["O", 0.7067, 0.196, 0.8755], ["O", 0.3467, 0.2022, 0.6946], ["O", 0.1375, 0.355, 0.8486], ["Zn", 0.4591, 0.3098, 0.8337], ["O", 0.0911, 0.1519, 0.6155], ["Zn", 0.4899, 0.733, 0.5705], ["O", 0.2703, 0.9436, 0.5173], ["O", 0.0158, 0.7535, 0.8492], ["O", 0.7443, 0.6724, 0.8156], ["Zn", 0.1759, 0.5282, 0.6775]]}, "definitions": "The barrier for holes is the channel's valence edge less the insulator's, and that for electrons is the insulator's conduction edge less the channel's. By our own rule, the glass's valence edge passes over one filled level for every 20 anions, which in oxides usually puts it 0.2 to 0.7 eV under the highest, and with nitrogen can put it further. Its conduction edge passes over up to as many empty levels that are spread over fewer than ten atoms.", "notes_on_the_results": {"why_null": "Most of this design's stacks have no gap, so charge can cross their interfaces and pin the line-up. The mean barriers are left null, as are those of each stack with no gap."}, "run_times": ["r²SCAN and HSE06 on the channel's crystal in our DFT code (8 atoms): 26 s on 16 vCPUs (Intel Xeon).", "melt, quench and vibrations of the glass with PET-MAD, 6 runs (147 atoms): 1,580 to 2,356 s each on 4 vCPUs (Intel Xeon).", "r²SCAN relaxation of the glass in our DFT code, 6 runs (147 atoms): 173 to 1,139 s each on 16 vCPUs (AMD EPYC, Intel Xeon).", "levels of the glass in our DFT code, once with HSE06 and twice with dielectric-dependent PBE0, 6 runs (147 atoms): 688 to 1,293 s each on 16 vCPUs (AMD EPYC, Intel Xeon).", "melt and quench of the insulator on the channel with PET-MAD, 10 runs (251 atoms): 679 to 1,970 s each on 16 vCPUs (AMD EPYC, Intel Xeon).", "r²SCAN relaxation of the stack in our DFT code, 10 runs (251 atoms): 156 to 364 s each on 16 vCPUs (AMD EPYC, Intel Xeon)."]}